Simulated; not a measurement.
{"formula": "Rb3PrBi2Se6", "space_group": "C2/m", "property": "Bader charges", "method": {"name": "r²SCAN+rVV10, with Bader's analysis of the density", "program": "our DFT code", "known_error": "In our tests on ten compounds of lanthanides with 4f in the core, our DFT code's charge on the lanthanide was 0.03 to 0.08 e higher than VASP's, and no other element's differed by more."}, "notes": ["A Bader charge is not an oxidation state: in a salt it's usually smaller, and in an alloy it also counts how the atoms share the space.", "Our own script averages the atoms' charges, and gives any maximum of the density on a bond between two like atoms of a non-metal or metalloid to those atoms.", "The values leave out spin–orbit coupling.", "The remaining notes are on the crystal's structure and ground state.", "Pr is calculated as trivalent, with its 4f electrons held in the core, so their moment and levels are left out. Its PAW file is pslibrary's, regenerated with an added f projector that was set by agreement with VASP.", "Without spin–orbit coupling, the gap in r²SCAN+rVV10 of a compound of Pb, Bi or Po can be far wider than the real one, as it is in PbTe and Bi₂Te₃.", "With spin–orbit coupling a gap in r²SCAN+rVV10 is usually too narrow, so it needn't be nearer the real one than the gap without.", "The ground state's values with spin–orbit coupling are our DFT code's without it, plus the changes that VASP finds in r²SCAN, since our DFT code can't add it with our PAW files that hold 4f electrons in the core."], "caution": "The crystal's structure or ground state is in some doubt; see the notes after the results.", "values": {"mean_charges_e": {"Rb": 0.79, "Pr": 1.9, "Bi": 1.2, "Se": -1.11}, "mean_basin_volumes_Å3": {"Rb": 28.6, "Pr": 21.1, "Bi": 24.1, "Se": 38.2}}, "structure": {"cell": {"a": 7.482, "b": 12.961, "c": 8.308, "beta": 107.48}, "sites": [["Rb", "2a", 0, 0, 0], ["Rb", "4g", 0, 0.3334, 0], ["Pr", "2d", 0, 0.5, 0.5], ["Bi", "4h", 0, 0.1667, 0.5], ["Se", "4i", 0.2315, 0, 0.7049], ["Se", "8j", 0.2368, 0.3316, 0.7051]], "relaxed_in": "r²SCAN+rVV10", "starting_structure": "a calculated one from the Alexandria database"}, "ground_state": {"method": "r²SCAN+rVV10", "program": "our DFT code", "energy_above_hull_meV_per_atom": 1, "magnetic_order_without_4f_moments": "none"}, "notes_on_the_results": {"notes": ["The remaining notes are on the crystal's structure and ground state.", "The ground state's band edges weren't searched for again with spin–orbit coupling, so its gap with that may be too wide."]}, "run_times": {"this_property": ["Our DFT code, r²SCAN+rVV10 single point with Bader charges (12 atoms, 100 k-points): 17 s on 16 vCPUs (Intel Xeon)."]}}